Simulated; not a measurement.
{"formula": "Ag2TiF6", "space_group": "P4_2/mnm", "property": "Seebeck coefficient against doping and temperature", "of": {"carriers": "electrons"}, "method": {"name": "Boltzmann equation at a constant relaxation time, on HSE06's bands with spin–orbit coupling, as our own script fitted them to its levels and r²SCAN's", "program": "The DFT code and BoltzTraP2 26.3.1", "known_error": "In our only tests with gaps over 1 eV in r²SCAN, on three oxides and TiCoSb, whose gaps reach 2.2 eV, it fell short of all 14 measured coefficients, typically by a third. Our checks add no k-points between the lines that a note describes, so a value can occasionally be off by several times what they show, above all where many bands cross near an edge, as in a supercell."}, "notes": ["Each mass is that of one parabolic band with as many electrons and the same conductivity or Seebeck coefficient.", "The values without an axis are for grains of all orientations side by side.", "While one sign of carrier conducts, the coefficient depends on how the relaxation time changes with energy, and not on its length. The second set of values has scattering in proportion to the density of states, which in doped crystals missed measurements by more, nearly always falling short, and sometimes had the wrong sign.", "Doping only moves the Fermi level in the static crystal's bands, which is crude at 10²¹ per cm³. Phonon drag and polarons are left out, and whether the crystal can be so doped or so heated isn't calculated.", "The remaining notes are on the crystal's structure and ground state.", "r²SCAN puts Cu's and Ag's filled d levels too high, so such a compound's gap is typically 1 to 2 eV too narrow, and can close."], "caution": "Some of these results are doubtful; see the notes after them.", "structure": {"cell": {"a": 5.188, "c": 10.321}, "sites": [["Ag", "4e", 0, 0, 0.3406], ["Ti", "2a", 0, 0, 0], ["F", "4f", 0.2548, 0.2548, 0], ["F", "8j", 0.3226, 0.3226, 0.3683]], "relaxed_in": "r²SCAN", "starting_structure": "a calculated one from the Alexandria database"}, "values": {"net_doping_per_cm3": [1e+18, 1e+19, 1e+20, 1e+21], "seebeck_coefficient_microvolt_per_K": {"300 K": [-686, -488, -294, -126], "600 K": [-792, -593, -395, -202], "900 K": [-839, -641, -443, -245]}, "seebeck_coefficient_with_scattering_by_density_of_states_microvolt_per_K": {"300 K": [-612, -414, -219, -44], "600 K": [-732, -534, -336, -146], "900 K": [-852, -653, -456, -272]}, "seebeck_coefficient_by_axis_microvolt_per_K": {"a": {"300 K": [-677, -480, -286, -121], "600 K": [-793, -594, -397, -206], "900 K": [-847, -649, -451, -255]}, "c": {"300 K": [-695, -497, -302, -130], "600 K": [-790, -592, -394, -199], "900 K": [-832, -634, -436, -237]}}, "conductivity_over_relaxation_time_1e18_per_ohm_m_s": {"300 K": [0.0043, 0.043, 0.41, 2.9], "600 K": [0.0017, 0.017, 0.16, 1.4], "900 K": [0.00089, 0.0089, 0.088, 0.81]}, "conductivity_over_relaxation_time_by_axis_1e18_per_ohm_m_s": {"a": {"300 K": [0.003, 0.03, 0.29, 1.9], "600 K": [0.0011, 0.011, 0.11, 0.94], "900 K": [0.00062, 0.0062, 0.061, 0.56]}, "c": {"300 K": [0.0069, 0.068, 0.66, 4.9], "600 K": [0.0027, 0.027, 0.27, 2.3], "900 K": [0.0014, 0.014, 0.14, 1.3]}}, "fermi_level_above_the_conduction_band_bottom_eV": {"300 K": [-0.15, -0.09, -0.03, 0.05], "600 K": [-0.38, -0.26, -0.14, -0.02], "900 K": [-0.64, -0.46, -0.28, -0.1]}, "conductivity_mass_in_electron_masses": {"300 K": [6.6, 6.6, 6.9, 9.6], "600 K": [17, 17, 17, 20], "900 K": [32, 32, 32, 35]}, "seebeck_mass_in_electron_masses": {"300 K": [4.5, 4.5, 4.5, 4.8], "600 K": [5.0, 5.0, 5.0, 4.9], "900 K": [4.9, 4.9, 4.8, 4.7]}, "highest_power_factor_over_relaxation_time_1e10_W_per_m_K2_s": {"300 K": 5.1, "600 K": 5.7, "900 K": 4.9}, "doping_at_that_power_factor_per_cm3": {"300 K": 5e+20, "600 K": 1e+21, "900 K": 1e+21}, "seebeck_coefficient_at_that_power_factor_microvolt_per_K": {"300 K": -171, "600 K": -202, "900 K": -245}, "gap_of_these_bands_eV": 4.14}, "ground_state": {"method": "r²SCAN", "program": "dft", "energy_above_hull_meV_per_atom": 11, "magnetic_order": "none"}, "notes_on_the_results": {"notes": ["The electrons are so heavy that they may hop rather than move in bands, which the calculation assumes.", "The bands are r²SCAN's, corrected by a fit to HSE06's own levels at 36 k-points. Near the edges the fit misses a point that is left out of it by about 2 meV, on average.", "The bands have a gap of 4.14 eV, against a gap of 2.54 eV in r²SCAN with spin–orbit coupling.", "Within 0.3 eV of their bottom, the conduction bands have minima at Γ (one valley), at M (one valley, 0.10 eV higher), at R (one valley, 0.20 eV higher), at M (one valley, 0.21 eV higher) and further off at other points. Valleys with a barrier of under 15 meV between them count as one. Where two bands cross, the interpolation can make the crossing look like a valley.", "The sums count the calculated bands' states within 1.2 eV of the band edges, with BoltzTraP2's limit on the Fermi function's argument (fd._FD_XMAX) set to 60. For the second set, our script finds the mean squared velocity at each energy in bins of 0.005 meV, on up to eight randomly shifted k-meshes.", "BoltzTraP2 interpolated the bands from 154 k-points that symmetry leaves distinct, and misses further points near the edges by about 1 meV. The crystal's lattice planes lie up to 10.3 Å apart, so each k-point near a band edge was put on a line of 12 across the zone, at right angles to those planes. As a check, the sums were repeated with lines of half as many, and with a Fourier series that is smoother from one line to the next, each time with other random shifts. That changes the given tables of Seebeck coefficients and conductivities by 2% or less, with a coefficient's size taken as at least 86 μV/K and at most 500.", "The highest power factor is sought among the dopings of 10¹⁷ to 10²¹ per cm³ that give the coefficient the carriers' own sign, and leave the Fermi level within 0.5 eV of the gap. At 600 and 900 K it is still rising at one of those limits.", "The remaining notes are on the crystal's structure and ground state.", "The crystal lies 11 meV per atom above another structure of this formula, one built by analogy with a form of Li₂HfF₆, in space group P-31m."]}, "run_times": {"this_property": ["r²SCAN+SOC single point with band energies, 4 runs (18 atoms, 36 k-points): from 11 s (bands at 9 k-points) to 21 s (bands at 33 k-points) on 16 vCPUs, summing to 60 s.", "Gaussian-process model of a hybrid's correction to the bands, 3 runs: 1 s each on 4 vCPUs (AMD EPYC), summing to 3 s.", "HSE06+SOC single point with band energies, 4 runs (18 atoms, 18 k-points, light settings): from 39 s (bands at 6 k-points) to 66 s (bands at 9 k-points) on 32 vCPUs (AMD EPYC), summing to 3.7 min.", "r²SCAN+SOC single point with band energies, 2 runs (18 atoms, 36 k-points, bands at 59 k-points): 42 to 43 s each on 16 vCPUs (Intel Xeon).", "BoltzTraP2, band interpolation and Boltzmann transport, 3 runs (18 atoms, 26 bands): from 43 s (154 irreducible k-points) to 48 s (83 irreducible k-points) on 4 vCPUs (AMD EPYC), summing to 2.3 min.", "BoltzTraP2, band interpolation and search for valleys (18 atoms, 26 bands, 42 irreducible k-points): 3 s on 4 vCPUs (AMD EPYC).", "Together these used 2.8 vCPU-hours."]}}